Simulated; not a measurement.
{"material": "an amorphous solid of 80.0% TeO₂, 20.0% Li₂O by moles", "nominal_atomic_percent": {"Li": 13.33, "O": 60.0, "Te": 26.67}, "how_its_cells_were_made": "The learned potential PET-MAD-S 1.6 cooled 6 melts of about 100 atoms (starting temperature 3200 to 3800 K) at 88 to 100 K/ps, with its pressure corrected to DFT's, to 45% of their starting temperature, and then to 300 K in a few ps. VASP, in r²SCAN+rVV10 without spin, then relaxed each glass's atoms and volume at 0 K. Springs kept the hot anions from pairing. So fast a quench leaves more disorder than a real glass has, and the composition may really crystallise or unmix.", "cell": "Number 5 of 6. One cell's values scatter about the glass's.", "atoms_in_the_cell": {"Li": 14, "O": 61, "Te": 27}, "structure": {"method": "A learned potential's quench, last relaxed in r²SCAN+rVV10 by our DFT code.", "cubic_cell_side_angstrom": 11.502, "positions_angstrom": {"Li": [[3.18, 2.34, 9.46], [3.19, 10.65, 2.0], [9.44, 9.07, 10.01], [9.85, 0.51, 5.13], [6.9, 3.39, 4.25], [2.99, 0.03, 10.59], [9.42, 8.64, 5.13], [8.56, 10.94, 1.09], [7.5, 7.88, 11.29], [2.16, 0.48, 7.8], [0.22, 4.69, 2.19], [5.34, 10.36, 10.51], [3.24, 5.16, 3.22], [1.14, 10.09, 0.4]], "O": [[10.83, 1.15, 6.66], [8.51, 4.67, 8.16], [9.29, 6.92, 6.13], [8.33, 4.43, 5.34], [10.25, 10.34, 2.34], [4.29, 6.79, 3.16], [5.2, 9.52, 4.0], [6.54, 3.37, 6.71], [10.33, 3.84, 3.41], [4.41, 2.54, 11.05], [3.0, 4.36, 9.07], [5.79, 4.06, 9.29], [0.92, 10.5, 7.48], [8.71, 0.96, 11.45], [10.52, 3.91, 6.69], [1.89, 1.54, 10.65], [0.53, 3.89, 10.36], [1.68, 4.41, 6.47], [9.37, 3.7, 11.3], [10.69, 5.82, 0.96], [0.76, 2.89, 1.35], [8.67, 6.28, 3.43], [4.52, 11.28, 0.59], [4.59, 4.9, 5.18], [4.26, 7.66, 5.82], [11.15, 0.98, 3.81], [2.37, 8.71, 4.1], [8.05, 8.75, 8.66], [9.24, 2.12, 8.93], [11.18, 8.06, 4.09], [10.97, 8.76, 8.97], [4.85, 1.8, 2.6], [6.15, 10.69, 8.76], [8.6, 1.68, 4.41], [6.84, 11.21, 2.31], [1.61, 7.37, 10.31], [1.43, 5.99, 3.37], [5.77, 8.68, 11.03], [7.77, 3.15, 2.4], [6.85, 9.45, 6.25], [1.65, 10.23, 10.12], [6.22, 4.93, 3.2], [6.34, 4.2, 0.47], [0.1, 8.56, 0.82], [3.22, 11.31, 4.02], [0.96, 2.63, 8.04], [3.76, 0.48, 8.88], [4.17, 2.65, 7.42], [9.95, 10.26, 6.01], [3.9, 6.86, 0.38], [3.22, 4.19, 1.57], [8.52, 6.43, 10.73], [6.62, 6.97, 1.34], [8.91, 9.16, 0.35], [4.9, 0.18, 6.32], [2.66, 9.01, 1.06], [1.29, 11.42, 1.73], [2.18, 1.28, 6.06], [8.05, 9.2, 3.79], [2.4, 2.51, 3.62], [6.86, 6.75, 7.5]], "Te": [[1.21, 7.22, 4.71], [9.77, 5.47, 4.66], [10.58, 10.98, 7.58], [3.63, 1.47, 4.85], [0.6, 2.72, 6.09], [5.83, 0.97, 1.24], [0.26, 2.18, 11.12], [2.77, 2.42, 1.72], [6.9, 10.46, 4.38], [3.74, 9.4, 5.29], [9.96, 8.46, 1.74], [5.34, 0.92, 8.0], [8.68, 6.68, 7.94], [9.41, 2.24, 2.82], [5.51, 6.39, 4.49], [4.75, 4.36, 10.92], [0.41, 10.89, 3.28], [6.3, 8.87, 7.95], [7.47, 5.16, 1.79], [8.16, 2.39, 10.43], [8.67, 3.22, 6.93], [5.08, 8.13, 1.19], [1.94, 7.32, 0.69], [1.33, 8.87, 8.93], [1.28, 4.53, 8.42], [5.06, 4.33, 7.43], [10.11, 5.48, 10.75]]}}, "density": {"method": "The volume that VASP's r²SCAN+rVV10 gave after the learned potential's quench.", "known_error": "It was 4% from the measured density (root mean square) in 45 oxide glasses and dense films.", "g_per_cm3": 4.93}, "thermal_conductivity": {"method": "Calculated by the harmonic theory of Allen and Feldman, in r²SCAN+rVV10 without spin, by our plane-wave PAW DFT code. That relaxed the cell's atoms again at its volume, to 0.003 eV/Å, and found its force constants by perturbation theory, at 500 eV and Γ. They were interpolated to 4×4×4 wavevectors, with the long-ranged forces of the Born charges. A mode's diffusivity sums its couplings to the others by the heat flux, and we gave that sum's delta function a Gaussian's standard deviation of 0.96 meV, which is four spacings of the lower half of the modes. The modes have Bose–Einstein statistics, and the structure is frozen at every temperature. Anharmonicity, the long free paths of sound waves, any electrons' heat and a film's interfaces are left out.", "known_error": "It usually reads low, and it failed its check on films. For about 55 bulk oxide glasses at room temperature, it gave a median 0.8 of the measured value, and 0.65 to 1.1 for eight in ten. About a quarter of those were measured as diffusivities, which we multiplied by our own heat capacities. For 19 oxide and nitride films the median was 0.8 too, but that range was 0.5 to 1.6, and it predicted the changes between one laboratory's films no better than assuming none. In–Zn and In–Ga–Zn oxides read 0.45 to 0.75, and no oxide of Hf or Zr could be checked. Other temperatures are nearly unchecked, and the cold values can be much lower still, as Si₃N₄'s was at 100 K.", "at_300_k_w_per_m_k": 0.562, "along_x_y_and_z_at_300_k_w_per_m_k": [0.552, 0.554, 0.579], "by_temperature_w_per_m_k": {"100 K": 0.315, "150 K": 0.411, "200 K": 0.479, "250 K": 0.527, "300 K": 0.562, "400 K": 0.606, "500 K": 0.63, "600 K": 0.645}}, "dielectric_response": {"method": "Perturbation theory in r²SCAN+rVV10 by our DFT code, on a shifted 2×2×2 mesh, with the ions' part from the harmonic modes at Γ. One soft mode can dominate that part in a cell.", "known_error": "These weren't themselves checked against measurements. In 356 oxide cells both constants were a median 2% above those of a method in VASP, whose static constant erred by about 25% against measured oxides. That one was 1.6 to 1.8 times too high for five of nine films with much La or Zr, and only 0.4 to 0.6 of the four highest measured constants, those of Nb₂O₅, SrTa₂O₆, LaLuO₃ and a bismuth borate.", "electronic_dielectric_constant": 4.09, "static_dielectric_constant": 22.5, "mean_born_charges_e": {"Li": 1.16, "O": -2.04, "Te": 4.01}}, "run_times": ["r²SCAN+rVV10 relaxation, perturbation theory with a field and Allen–Feldman sums in our DFT code (102 atoms): 733 s on 16 vCPUs (AMD EPYC)."]}